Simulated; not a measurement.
{"fragment": "CH2N", "formula": "CH2N", "face": "C54-TiSi₂(111)", "about": "Part of a network of reactions for the thermal atomic layer deposition of TiSi2 on itself. The slab was cut from the crystal at rev-vdW-DF2's lattice (a = 4.805, b = 8.267, c = 8.541 Å), and is 6.9 Å thick, with its lowest 42% of atoms held and Si outermost. In rev-vdW-DF2 it had the lowest surface energy of 26 endings of 9 low-index faces that aren't polar, each in its smallest cell, at chemical potentials midway between those of the film's equilibria with its two neighbouring solids. In rev-vdW-DF2's tests of this slab with Cl, CO and an adatom, a finer k-mesh than the energies' moved an energy of adsorption by up to 0.01 eV (1.1%), a wider cell (where the site was the same) by 0.006 eV (0.5%), and more held layers by 0.04 eV (3.5%), where the percentages are of those energies' mean size. The film is taken to be this form of the crystal, though it may grow in another, or be amorphous.", "method": "Plane-wave PAW DFT. rev-vdW-DF2 made the structures and vibrations, from starts that learned potentials proposed, and r²SCAN+rVV10, optB88-vdW and RPBE are single points on those structures. optB88-vdW is close kin to rev-vdW-DF2, so their agreement shows little, and RPBE has no dispersion, so it binds large fragments too weakly. A star marks what is adsorbed. Each fragment is alone in its cell on a clean face, where a film that grows is crowded and rough. Energies are electronic, with no zero-point energy unless they say so. The slab is Ti24Si48, with its lowest 30 atoms held, in a cell of 1.36 nm² by 22.5 Å, with a dipole correction. Its k-mesh is 2×2 shifted for structures and 3×3 for energies, which are extrapolated from a Gaussian smearing of 0.2 eV. Each energy had a search for lower electronic states. rev-vdW-DF2's also tested for a magnet, and the other methods have spin only where it found one. Free molecules and solids were relaxed in rev-vdW-DF2 too, in cells and meshes of their own, and each method has one cutoff for them and the slab. Atoms count as bonded within 1.22 times the sum of their covalent radii plus 0.1 Å, and hollows of different stacking aren't told apart. Wavenumbers are with the slab held still, so by the reduced mass the stretch of a bond to one of its atoms is too low, by up to about half where that atom is much the lighter.", "search": "The learned potential PET-MAD relaxed 40 starts, which were made by docking it at random sites. It then tried 16 changes to the lowest. Another learned potential relaxed 96 more starts. DFT relaxed 5 of the proposed structures.", "known_errors": ["Against 9 binding energies of H, O and small molecules on Ru, Rh and Ir, derived from measurements, the mean absolute error was 0.33 eV (29% of the mean size) in rev-vdW-DF2, 0.49 (43%) in r²SCAN+rVV10, 0.33 (29%) in optB88-vdW and 0.29 (25%) in RPBE. In rev-vdW-DF2, all of them were too strong. RPBE's error is mostly that of NH₃ and two alkanes, which it binds too weakly or not at all. In rev-vdW-DF2, 7 differences between them of over 0.2 eV (0.61 on average) were 25% off, and 100% had the right sign. So rev-vdW-DF2 missed our pass mark (0.2 eV and 25%, with differences under 50% off and 85% right in sign). Trends between faces are barely tested. No measured case had a halogen, a precursor or a large ligand, or was on Mo or a compound.", "A random 75 early fragments were searched again, about three times as hard and from another seed. In rev-vdW-DF2 that found a state over 0.1 eV lower (3% of a mean formation energy) in 6 of them, by at most 0.8 eV. The larger ones among them had had about 50 to 65 starts on PET-MAD, where later ones have 112."], "formation_energy_eV": {"reaction": "CH4(g) + NH3(g) → CH2N* + 2.5 H2(g)", "rev-vdW-DF2": 1.15, "r²SCAN+rVV10": 1.45, "optB88-vdW": 1.12, "RPBE": 2.0, "range": "0.88 eV, 62% of their mean size (0.33 eV without RPBE)", "signs": "agree"}, "in_rev-vdW-DF2": {"bonded": "C to 1 Ti; N to 2 Si and 1 Ti", "bonds_to_the_slab_Å": {"C1–Ti(s)": [2.35], "N4–Si(s)": [1.81, 1.85], "N4–Ti(s)": [2.17]}, "own_bonds_Å": {"C1–H2": 1.09, "C1–H3": 1.09, "C1–N4": 1.39}, "bader_charge_e": -1.55, "bader_charges_e": {"C1": 0.19, "H2": 0.05, "H3": 0.04, "N4": -1.83}, "work_function_eV": {"clean": 4.68, "with_it": 4.44}, "d_band_centre_of_the_bonded_atoms_when_clean_eV": 1.13, "largest_move_of_a_slab_atom_Å": 0.42, "wavenumbers_cm-1": "191 241 394 448 516 659 879 1141 1177 1423 2997 3089", "poses_and_their_eV_above_it_on_the_structures_mesh": [["C to 1 Ti; N to 2 Si and 1 Ti", 0.0], ["C to 1 Si and 1 Ti; N to 1 Si and 1 Ti", 0.05], ["C to 1 Si; N to 2 Si and 2 Ti", 0.12], ["C to 1 Si; N to 2 Si and 1 Ti", 0.54]], "structure_Å": "C1 0.00 0.00 1.33; H2 0.77 -0.43 1.97; H3 -1.01 0.02 1.74; N4 0.37 1.14 0.61; Ti(s) 0.42 -0.37 -0.96; Si(s) -0.71 1.95 -0.66; Si(s) 2.02 1.65 0.10"}, "run_times": ["a search for a fragment's poses with the learned potential PET-MAD (76 atoms): 252 s on 16 vCPUs (AMD EPYC).", "relaxations with a learned potential, and not DFT (76 atoms): 5 s on one shared H100.", "rev-vdW-DF2 relaxation of a slab, 6 runs (72 to 76 atoms): 25 to 150 s each on 16 vCPUs (AMD EPYC, Intel Xeon).", "rev-vdW-DF2 single point on a slab, with a search for lower electronic states, 4 runs (72 to 76 atoms): 15 to 247 s each on 16 vCPUs (AMD EPYC).", "r²SCAN+rVV10 single point on a slab, with a search for lower electronic states, 2 runs (72 to 76 atoms): 68 to 141 s each on 16 vCPUs (AMD EPYC).", "optB88-vdW single point on a slab, with a search for lower electronic states, 2 runs (72 to 76 atoms): 23 to 53 s each on 16 vCPUs (AMD EPYC).", "RPBE single point on a slab, with a search for lower electronic states, 2 runs (72 to 76 atoms): 31 to 47 s each on 16 vCPUs (AMD EPYC).", "rev-vdW-DF2 force constants of an adsorbate by finite differences in the DFT code (76 atoms): 386 s on 16 vCPUs (AMD EPYC)."]}